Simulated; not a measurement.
{"formula": "Ag4Br2Cl2F", "space_group": "C2/m", "property": "a calculation that gave no result", "of": {"calculation": "magnetocrystalline anisotropy", "settings": {"functional": "r2SCAN", "self-consistent": false}}, "method": {"name": "magnetocrystalline anisotropy, for the crystal as relaxed in r²SCAN+rVV10", "program": "dft"}, "notes": ["The remaining notes are on the crystal's structure and ground state.", "Without a U, r²SCAN+rVV10 can turn an insulating oxide or halide with moments into a metal.", "r²SCAN+rVV10 can give a metal moments that are too large, or that the real one lacks, and can choose the wrong order."], "caution": "The crystal's structure or ground state is in some doubt; see the notes after the results.", "structure": {"cell": {"a": 12.686, "b": 3.88, "c": 9.179, "beta": 120.9}, "sites": [["Ag", "4i", 0.196, 0, 0.2949], ["Ag", "4i", 0.4116, 0, 0.0748], ["Br", "4i", 0.1942, 0, 0.7918], ["Cl", "4i", 0.4041, 0, 0.6289], ["F", "2a", 0, 0, 0]], "relaxed_in": "r²SCAN+rVV10", "starting_structure": "a calculated one from the Alexandria database"}, "ground_state": {"method": "r²SCAN+rVV10", "program": "dft", "energy_above_hull_meV_per_atom": 13, "magnetic_order": "ferromagnetic", "kind_of_order_is_decided_in_this_method": false}, "notes_on_the_results": {"notes": ["The anisotropy is not settled, since in r²SCAN the moments shrink to 0.09 μB or less, from 0.12 in the ground state.", "The remaining notes are on the crystal's structure and ground state.", "The crystal's relaxation moved far from the starting structure.", "The magnetic order is undecided, since the lowest states are too close to rank with confidence."]}, "run_times": {"this_calculation": ["r²SCAN single point with force-theorem magnetic anisotropy (9 atoms, 240 k-points, spin-polarised): 86 s on 16 vCPUs (Intel Xeon)."]}}